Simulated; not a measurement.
{"formula": "NaAg3O2", "space_group": "Ibam", "property": "orbital make-up of the electronic states", "method": {"name": "r²SCAN, with Löwdin's projections of the states", "program": "our DFT code", "known_error": "In our tests on 61 crystals, our DFT code and VASP agreed within 0.05 eV on a centre and 1 point on a share nine times in ten, but another choice of orbitals often changes a share by 10 to 60% of itself, and typically moves a centre by 0.1 eV, or by 0.3 for an early metal's d and 0.7 for a metal's p."}, "notes": ["Our DFT code projects the states on free atoms' orbitals, made orthogonal by Löwdin's method, and our own script averages over energy, so counts and shares are approximate.", "A shell's centre is the mean energy of the middle 80% of its filled states, over all its element's atoms, and its marks are the means around their 10% and 90% points. Its count includes its share of the bonds, so a formally empty shell has one too.", "What a shell has below the lowest energy that is counted, as in the 2s bands of N, O and F, is left out, so its count can be short.", "Energies are from the valence-band top, and states are counted down to −12 eV. A shell may have gaps between its marks, so its centre is a mean and needn't be a level. Weight in a distant band can pull a mark far out, and the centre too.", "The shares of the highest filled and the lowest empty state are means over any states that are degenerate with them. Those within 0.3 eV can differ, since a flatter band nearby can outweigh that state.", "The remaining notes are on the crystal's structure and ground state.", "r²SCAN puts Cu's and Ag's filled d levels too high, so such a compound's gap is typically 0.8 to 1.5 eV too narrow, and can close."], "caution": "Some of these results are doubtful; see the notes after them.", "values": {"filled_shells": {"Ag 4d": {"electrons_per_atom": 9.7, "centre_eV": -3.53, "lower_mark_eV": -5.1, "upper_mark_eV": -1.8}, "O 2p": {"electrons_per_atom": 5.1, "centre_eV": -3.39, "lower_mark_eV": -5.7, "upper_mark_eV": -1.0}}, "shares_within_0.3_eV_of_the_valence_band_top_percent": {"Ag 4d": 47, "O 2p": 43, "the rest": 10}, "shares_within_0.3_eV_of_the_conduction_band_bottom_percent": {"Ag 4d": 30, "O 2p": 23, "the rest": 47}, "shares_of_the_highest_filled_state_percent": {"Ag 4d": 47, "O 2p": 45, "the rest": 8}, "shares_of_the_lowest_empty_state_percent": {"Ag 4d": 34, "O 2p": 22, "the rest": 44}}, "structure": {"cell": {"a": 6.115, "b": 10.451, "c": 5.953}, "sites": [["Na", "4a", 0, 0, 0.25], ["Ag", "4d", 0.5, 0, 0], ["Ag", "8e", 0.25, 0.25, 0.25], ["O", "8j", 0.2107, 0.1103, 0]], "relaxed_in": "r²SCAN", "starting_structure": "a measured one from the Crystallography Open Database"}, "ground_state": {"method": "r²SCAN", "program": "our DFT code", "energy_above_hull_meV_per_atom": 0, "magnetic_order": "none"}, "notes_on_the_results": {"notes": ["The rest of the states lies in shells that aren't named, such as most elements' outer s, or in no orbital, as between the atoms. At the conduction-band bottom it is so large that the named shells are a poor description. Most metals' empty p shells aren't projected on, so their neighbours' counts and shares take in part of that weight."]}, "run_times": {"this_property": ["Our DFT code, r²SCAN single point with density of states (12 atoms, 6×6×6 k-mesh, 11×11×11 k-mesh for the density of states): 18 s on 16 vCPUs (AMD EPYC)."]}}